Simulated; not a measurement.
{"formula": "RbCuZnSe2", "space_group": "Cmme", "property": "electric field gradients and quadrupole couplings", "method": {"name": "r²SCAN+rVV10", "program": "dft", "known_error": "In our tests on 74 crystals, 83 quadrupole couplings of various elements lay typically 10% from the measured ones, and within 25% four times in five, though small ones can be far off."}, "notes": ["The gradients are for atoms at rest. Vzz is the tensor's principal value of largest size. A coupling is the size of eQVzz/h, for the isotope's tabulated quadrupole moment Q (Stone, IAEA, INDC(NDS)-0833, 2021).", "The remaining notes are on the crystal's structure and ground state.", "r²SCAN+rVV10 puts Cu's and Ag's filled d levels too high, so such a compound's gap is typically 0.6 to 1.1 eV too narrow, and can close."], "caution": "Some of these results are doubtful; see the notes after them.", "values": {"sites": {"Rb": {"Vzz_1e21_V_per_m2": 0.67, "asymmetry": 0.82, "isotope": "87Rb", "quadrupole_coupling_size_MHz": 2.17, "highest_NQR_line_MHz": 1.2}, "Cu": {"Vzz_1e21_V_per_m2": -9.86, "asymmetry": 0.35, "Vzz_axis": "towards a neighbouring Se", "isotope": "63Cu", "quadrupole_coupling_size_MHz": 52.5, "highest_NQR_line_MHz": 26.8}, "Zn": {"Vzz_1e21_V_per_m2": 1.26, "asymmetry": 0.81, "isotope": "67Zn", "quadrupole_coupling_size_MHz": 3.73, "highest_NQR_line_MHz": 1.02}, "Se": {"Vzz_1e21_V_per_m2": 5.82, "asymmetry": 0.05}}}, "structure": {"cell": {"a": 6.013, "b": 13.761, "c": 6.072}, "sites": [["Rb", "4g", 0, 0.25, 0.2365], ["Cu", "4c", 0, 0, 0], ["Zn", "4b", 0.25, 0, 0.5], ["Se", "8m", 0, 0.1075, 0.7188]], "relaxed_in": "r²SCAN+rVV10", "starting_structure": "a calculated one from the Alexandria database"}, "ground_state": {"method": "r²SCAN+rVV10", "program": "dft", "energy_above_hull_meV_per_atom": 49, "magnetic_order": "none"}, "notes_on_the_results": {"notes": ["By Löwdin's projections, Cu's d orbitals hold 9.82 electrons, and dxy + dx²−y² − (dxz + dyz)/2 − dz² is +0.13, with z along the axis of Vzz. These counts move charge from anions to cations, so they compare only between sites with like neighbours, and to about 0.03 electron. A positive imbalance makes Vzz more positive, but uneven p orbitals, which aren't counted, often outweigh it.", "Where the asymmetry is near 1, Vzz's sign and axis say little."]}, "run_times": {"this_property": ["r²SCAN+rVV10 single point with electric field gradients (10 atoms, 144 k-points): 32 s on 4 vCPUs (Intel Xeon).", "r²SCAN+rVV10 single point (10 atoms, 144 k-points): 40 s on 4 vCPUs (Intel Xeon).", "Together these used 4.8 vCPU-minutes."]}}